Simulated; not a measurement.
{"formula": "Tl3BiPa2O9", "space_group": "P-3m1", "property": "effective masses", "method": {"name": "r²SCAN without spin–orbit coupling or phonons, as the bare bands' conductivity masses, averaged over each edge's carriers at 300 K", "program": "The DFT code and BoltzTraP2 26.3.1"}, "notes": ["A carrier's mass is the harmonic mean over directions.", "The distance to the next band is the least at one k-point, among the states within 0.1 eV of the edge.", "In reality an actinide's 5f bands are much changed by spin–orbit coupling and by correlation, which are left out, so the figures for any edge that is made of them are only a rough guide.", "The remaining notes are on the crystal's structure and ground state.", "Few compounds of Pa have been made, so a missing competing phase is likelier than usual.", "Where empty 5f levels set the gap, that in r²SCAN can be far narrower than a hybrid functional's, and we haven't tested it against measurement."], "caution": "Some of these results are doubtful; see the notes after them.", "values": {"electron_mass_mₑ": 6.5, "electron_masses_by_direction_mₑ": {"in the ab plane": 4.7, "along c": 32}, "electron_density_of_states_mass_mₑ": 13, "effective_density_of_conduction_states_at_300_K_per_cm3": 1.2e+21, "conduction_bottom_at": "L", "distance_to_the_next_conduction_band_eV": 1.18, "hole_mass_mₑ": 0.72, "hole_masses_by_direction_mₑ": {"in the ab plane": 0.72, "along c": 0.71}, "hole_density_of_states_mass_mₑ": 1.9, "effective_density_of_valence_states_at_300_K_per_cm3": 6.7e+19, "valence_top_at": "L", "distance_to_the_next_valence_band_eV": 0.43}, "structure": {"cell": {"a": 6.11, "c": 7.49}, "sites": [["Tl", "1a", 0, 0, 0], ["Tl", "2d", "1/3", "2/3", 0.3361], ["Bi", "1b", 0, 0, 0.5], ["Pa", "2d", "1/3", "2/3", 0.8282], ["O", "3e", 0.5, 0, 0], ["O", "6i", 0.164, 0.836, 0.6637]], "relaxed_in": "r²SCAN", "starting_structure": "a calculated one from the Alexandria database"}, "ground_state": {"method": "r²SCAN", "program": "dft", "energy_above_hull_meV_per_atom": 63, "magnetic_order": "none"}, "notes_on_the_results": {"on_the_method": {"known_error": "We have no test on bands as narrow as its electrons', whose masses depend strongly on the functional, and whose real carriers often hop as small polarons."}}, "run_times": {"this_property": ["r²SCAN single point with band energies (15 atoms, 36 k-points, bands at 38 k-points): 17 s on 4 vCPUs (Intel Xeon).", "r²SCAN single point with band energies, 5 runs (15 atoms, 36 k-points): from 10 s (bands at 320 k-points) to 23 s (bands at 259 k-points) on 16 vCPUs, summing to 85 s.", "BoltzTraP2, band interpolation and Boltzmann transport (15 atoms, 4 bands, 692 irreducible k-points): 32 s on 4 vCPUs (AMD EPYC).", "Together these used 26 vCPU-minutes."]}}